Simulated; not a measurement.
{"formula": "Zr3IBr7", "space_group": "P3m1", "property": "effective masses", "method": {"name": "r²SCAN+rVV10 without spin–orbit coupling or phonons, as the bare bands' conductivity masses, averaged over each edge's carriers at 300 K", "program": "The DFT code and BoltzTraP2 26.3.1", "known_error": "We have no test on magnets or on bands as narrow as its holes', whose masses depend strongly on the functional, and whose real carriers often hop as small polarons."}, "notes": ["A carrier's mass is the harmonic mean over directions.", "The distance to the next band is the least at one k-point, among the states within 0.1 eV of the edge.", "A density-of-states mass is that of one band with both spins which would hold as many carriers.", "The moments are held in their order, which a real crystal may have lost at 300 K. Another order, even of nearly the same energy, can halve or double a heavy mass.", "The remaining notes are on the crystal's structure and ground state.", "Without a U, the gap in r²SCAN+rVV10 of a compound with moments on an open d shell can be several times too narrow.", "r²SCAN+rVV10 can choose the wrong magnetic order, or give one to a crystal that really has none."], "caution": "The crystal's structure or ground state is in some doubt; see the notes after the results.", "structure": {"cell": {"a": 7.44, "c": 6.909}, "sites": [["Zr", "3d", 0.1436, 0.8564, 0], ["I", "1a", 0, 0, 0.3224], ["Br", "1b", "1/3", "2/3", 0.7785], ["Br", "3d", 0.5011, 0.4989, 0.2122], ["Br", "3d", 0.8296, 0.1704, 0.7523]], "relaxed_in": "r²SCAN+rVV10", "starting_structure": "a calculated one from the Alexandria database"}, "values": {"electron_mass_mₑ": 2.5, "electron_masses_by_direction_mₑ": {"in the ab plane": 1.7, "along c": 23}, "electron_density_of_states_mass_mₑ": 3.2, "effective_density_of_conduction_states_at_300_K_per_cm3": 1.4e+20, "conduction_bottom_at": "A", "distance_to_the_next_conduction_band_of_its_spin_eV": 0.0, "distance_to_the_conduction_bottom_of_the_other_spin_eV": 0.39, "hole_mass_mₑ": 17, "hole_masses_by_direction_mₑ": {"in the ab plane": 35, "along c": 8.5}, "hole_density_of_states_mass_mₑ": 7.3, "effective_density_of_valence_states_at_300_K_per_cm3": 5e+20, "valence_top_at": "K", "distance_to_the_next_valence_band_of_its_spin_eV": 1.93, "distance_to_the_valence_top_of_the_other_spin_eV": 0.1}, "ground_state": {"method": "r²SCAN+rVV10", "program": "dft", "energy_above_hull_meV_per_atom": 0, "magnetic_order": "ferromagnetic", "kind_of_order_is_decided_in_this_method": false}, "notes_on_the_results": {"notes": ["Two bands of one spin meet at the conduction bottom, to within 5 meV.", "The remaining notes are on the crystal's structure and ground state.", "The magnetic order is undecided, since the lowest states are too close to rank with confidence.", "The gap depends on the order: in r²SCAN+rVV10 and on the same k-points, another state, with opposed spins and no net moment, has a gap that is 0.16 eV wider."]}, "run_times": {"this_property": ["r²SCAN+rVV10 single point with band energies, 5 runs (11 atoms, 144 k-points, spin-polarised): from 21 s (bands at 27 k-points) to 1.7 min (bands at 320 k-points) on 16 vCPUs, summing to 4.5 min.", "BoltzTraP2, band interpolation and Boltzmann transport (11 atoms, 7 bands, 229 irreducible k-points): 5 s on 4 vCPUs (AMD EPYC).", "Together these used 73 vCPU-minutes."]}}